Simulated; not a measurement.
{"formula": "LaZnF5", "space_group": "C2/c", "property": "effective masses", "method": {"name": "r²SCAN without spin–orbit coupling or phonons, as the bare bands' conductivity masses, averaged over each edge's carriers at 300 K", "program": "The DFT code and BoltzTraP2 26.3.1", "known_error": "In our tests against HSE06 with spin–orbit coupling, r²SCAN's mean masses were 8% off for the electrons of 12 semiconductors and 13% off for the holes of nine, which were mostly too light."}, "notes": ["A carrier's mass is the harmonic mean over directions.", "The distance to the next band is the least at one k-point, among the states within 0.1 eV of the edge.", "A density-of-states mass gives the effective density of states at 300 K, and can lie under the conductivity mass where a band isn't parabolic.", "Values are capped at 50 mₑ. A heavier mass is only rough, and the interpolation's noise can make it far too light.", "Coordinates of k are in the reciprocal axes of the conventional cell.", "The remaining notes are on the crystal's structure and ground state.", "The gap of a halide in r²SCAN is typically 25 to 35% too narrow, by our tests."], "values": {"electron_mass_mₑ": 1.2, "electron_masses_by_direction_mₑ": {"at 9° from c": 1.1, "along b": 1.2, "at 9° from the normal to the bc plane": 1.2}, "electron_density_of_states_mass_mₑ": 0.95, "effective_density_of_conduction_states_at_300_K_per_cm3": 2.3e+19, "conduction_bottom_at": "Γ", "distance_to_the_next_conduction_band_eV": 0.08, "hole_mass_mₑ": 1.6, "hole_masses_by_direction_mₑ": {"normal to the bc plane": 0.78, "along c": 1.6, "along b": "over 50"}, "hole_density_of_states_mass_mₑ": 5.1, "effective_density_of_valence_states_at_300_K_per_cm3": 2.9e+20, "valence_top_at": "near k = (0, 0.49, 0)", "distance_to_the_next_valence_band_eV": 0.4}, "structure": {"cell": {"a": 9.331, "b": 6.761, "c": 7.967, "beta": 115.22}, "sites": [["La", "4e", 0, 0.443, 0.25], ["Zn", "4a", 0, 0, 0], ["F", "4e", 0, 0.0861, 0.25], ["F", "8f", 0.0106, 0.304, 0.9692], ["F", "8f", 0.2307, 0.0219, 0.6181]], "relaxed_in": "r²SCAN", "starting_structure": "a calculated one from the Alexandria database"}, "ground_state": {"method": "r²SCAN", "program": "dft", "energy_above_hull_meV_per_atom": 103, "magnetic_order": "none"}, "notes_on_the_results": {"notes": ["The valence band comes within 0.02 eV of its top at Γ too.", "Holes, whose edge lies at a point near k = (0, 0.49, 0): 0.78 mₑ normal to the bc plane, 1.64 along c and 270 along b, with a harmonic mean of 1.58. Their band comes within 0.02 eV of that edge at Γ, where the gap counts as direct. Their density-of-states mass, with all bands and valleys, is 5.07 mₑ. At the edge's own wavevector, the next band lies 0.63 eV lower. Among the states within 0.1 eV of the edge, that vertical distance falls to about 0.40 eV."]}, "run_times": {"this_property": ["r²SCAN single point with band energies, 5 runs (14 atoms, 48 k-points): from 12 s (bands at 72 k-points) to 19 s (bands at 320 k-points) on 16 vCPUs (AMD EPYC), summing to 71 s.", "r²SCAN single point with band energies (14 atoms, 48 k-points, bands at 1 k-point): 10 s on 4 vCPUs (AMD EPYC).", "BoltzTraP2, band interpolation and Boltzmann transport (14 atoms, 15 bands, 590 irreducible k-points): 11 s on 4 vCPUs (AMD EPYC).", "Together these used 20 vCPU-minutes."]}}